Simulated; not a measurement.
{"formula": "La3Ni2As2N3", "space_group": "I4/mmm", "property": "surface energy and work function", "of": {"face": "(0 0 1)", "terminations": ["LaN, with N at 2.41 Å beneath it as cut", "N, with La at 0.20 Å beneath it as cut"]}, "method": {"name": "r²SCAN on a slab", "program": "dft", "known_error": "In our r²SCAN tests, work functions were 0.2 eV too low on average and up to 0.7 (37 faces of 16 crystals), and five elements' mean surface energies within 21% of measurement; compounds' are untested."}, "notes": ["The surface stress is rough: in our test on one face of a metal, it went from 0.8 to 1.9 N/m with the mesh and the thickness.", "The slab's two sides differ, so its energy and stress are their means, and any pair of numbers is in the order of the terminations.", "The slab is bare and stoichiometric. A learned potential (PET-OMat) chose its cut and starting positions, from which r²SCAN relaxed it, with its middle held. A reconstruction may have been missed, and no other thickness was tried."], "values": {"mean_surface_energy_J_per_m2": 0.93, "work_function_eV": [1.86, 2.24], "mean_tensile_surface_stress_averaged_over_directions_N_per_m": 2.2, "outer_atoms_move_out_from_slab_middle_A": [{"La": -0.08, "N": -0.25}, {"N": -0.01}]}, "structure": {"cell": {"a": 3.858, "c": 22.185}, "sites": [["La", "2a", 0, 0, 0], ["La", "4e", 0, 0, 0.3822], ["Ni", "4d", 0, 0.5, 0.25], ["As", "4e", 0, 0, 0.1936], ["N", "2b", 0, 0, 0.5], ["N", "4e", 0, 0, 0.1086]], "relaxed_in": "r²SCAN", "starting_structure": "a guess, made by putting other elements into another crystal's structure, and relaxing or resizing it with learned potentials", "slab": {"atoms": 10, "thickness_A": 11.1, "surface_cell": {"a": 3.86, "b": 3.86, "gamma": 90.0}}}, "ground_state": {"method": "r²SCAN", "program": "dft", "energy_above_hull_meV_per_atom": 0, "magnetic_order": "none"}, "notes_on_the_results": {"notes": ["The cut breaks 26.9 La–La (3.78 Å) and 13.4 La–N (2.41 to 2.61 Å) bonds per nm², for the two new faces together."]}, "run_times": {"this_property": ["The learned potential PET-OMat, first guess at the structure, which DFT may not use (10 atoms): 8 s on 4 vCPUs (AMD EPYC).", "The learned potential PET-OMat, screening and relaxations of candidate slabs, 3 runs (at most 112 atoms): from 28 s (1 face) to 3.9 min (14 faces) on 16 vCPUs, summing to 5.6 min.", "r²SCAN relaxation in a fixed cell, 4 runs (cell with vacuum): from 10 s (10 atoms, 100 k-points, 5 steps) to 2.3 min (30 atoms, 40 k-points, 7 steps) on 16 vCPUs (Intel Xeon), summing to 6.2 min.", "r²SCAN single point, 6 runs: from 43 s (10 atoms, 1,176 k-points) to 1.8 min (30 atoms, 70 k-points, cell with vacuum) on 16 vCPUs, summing to 6.5 min.", "r²SCAN single point (10 atoms, 196 k-points, cell with vacuum): 69 s on 4 vCPUs (Intel Xeon).", "Together these used 5.0 vCPU-hours.", "These runs were for 4 cuts of its faces together."]}}